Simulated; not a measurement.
{"subject": "Diffusion of Cl in place of Ni, with one Ni vacancy, along the (111) twin boundary of NiSi (MnP type)", "series": ["Vacancies, alone or with a guest, diffusing along the (111) twin boundary of NiSi (MnP type), in which the moving element changes", "Diffusion of Cl in place of Ni, with one Ni vacancy, along grain boundaries of NiSi (MnP type), in which the boundary changes"], "method": "Plane-wave PAW r²SCAN, at a cutoff of 480 eV, with no spin–orbit coupling, zero-point energy, tunnelling or entropy. The periodic cell has 240 sites and one defect, 10.1 Å from its images. Its size is fixed, as are the atoms at its second boundary, 12.7 Å away. The perfect crystal's cell has 96 sites, and meshes that are about as dense. A learned potential proposed the defect's forms and the hops between them, some of several atoms at once, within about 4.5 Å of the boundary. An optimiser of ours then relaxed on r²SCAN's forces the forms that might be lowest, and the forms and saddles of the lowest routes, aiming at 0.03 eV/Å, on 4 k-points and with a Gaussian smearing of 0.25 eV. Those runs had no spin. It passed by those of the host's hops that the potential, corrected by the case's DFT results, put about 0.3 eV or more under their route's top. For some lesser hop it found only a path that stays under the route's top, and no saddle. Hops in which atoms pass from site to site in a ring round the cell, or that take an antisite about half its width from the rest of the defect, were left out. Each relaxed hop was traced from end to end, in steps that move no atom by more than about 1 Å, so a short one may have no points but its ends and its top. No frequencies were calculated. Each energy is a single point on 21 k-points, with a search for lower electronic states, extrapolated from a smearing of 0.15 eV. There the program solves a few k-points and interpolates to the rest, and the search's trials take a coarser mesh. The other methods are such single points on r²SCAN's deciding structures, on 21 k-points, scaled to their own volume of NiSi: PBEsol (390 eV, lengths × 0.9978) and RPBE (390 eV, lengths × 1.0162). Lengths, charges and moments are r²SCAN's. A route is a chain of hops that carries Cl on without end, at least partly along the named direction, and its migration barrier is its highest point over that defect's lowest form. A guest and its vacancy or extra atom travel together, within about half the cell's width, so routes on which they part are left out. Of the host's atoms only Ni was sent from site to site, so forms and routes with antisites weren't sought, though any that turned up count. They could raise or lower the barrier. Each migration barrier counts from the lowest state in its own cell, so where the boundary binds the mover it can have a higher one than the crystal and still carry more.", "known_errors": "In random cases without a gap, a second search, twice as hard and on another potential, changed the easiest direction's value by 0.03 eV on average (2% of the mean value), and by over 0.1 eV in 4 of 32, and the other direction's by 0.02 eV on average (1% of the mean value), and by over 0.1 eV in 3 of 32. In tests, mostly of metals' grain boundaries, a new search in a cell of about twice the area changed the easiest direction's value by 0.15 eV on average (8% of the mean value), and by over 0.1 eV in 7 of 12, and the other direction's by 0.13 eV on average (6% of the mean value), and by over 0.1 eV in 3 of 11. One ordered boundary or interface at 0 K isn't a real one, which is more disordered and has many routes. ", "lab_check": "Too few measurements could be compared to pass or fail our migration barriers in conducting compounds. The mean error of r²SCAN was 1.56 eV for 3 loosely measured activation energies of guests in films of TiN (205% of their size, with all of ours too high). Such measurements disagree widely, and a film may have open gaps between its grains.", "clean_boundary": {"method": "r²SCAN", "crystal": "MnP type", "disorientation_deg": 83.43, "energy_J_m2": 0.748, "excess_volume_A": 0.21, "work_of_separation_J_m2": 3.09, "roomiest_hole_radius_A": 2.15, "roomiest_hole_radius_in_the_bulk_A": 1.93, "repeat_in_coincidence_cells": 1, "found_by": "A search of 1,863 trials on interatomic potentials, ranked by the learned PET-MAD, varied the grains' slide, the boundary's number of atoms and its repeat, at the crystal's composition. r²SCAN relaxed the lowest candidates, and this is the lowest of those that ended soundly, or the simplest that ties with it.", "parted_faces": "That work of separation is to the faces that its cut leaves. "}, "doubts": ["At the boundary a lone Ni vacancy's lowest route passes through antisites in r²SCAN. Those weren't sought systematically beside the guest, so the guest's barrier may be too high, and its values don't compare with that vacancy's.", "Some of these results are doubtful; see the notes after them."], "in_the_perfect_crystal": [{"defect": "Cl in place of Ni, with one Ni vacancy", "searched": {"PET-MAD": {"starts": 44, "forms": 30, "paths": 182}, "r²SCAN": {"forms": 6, "paths": 4, "further_tops_looked_at": 3}}, "forms": [{"form": "A", "Cl": {"neighbours_A": {"Ni": [2.28, 2.29, 2.37]}, "next_atom_beyond_those_A": 2.9, "Voronoi_volume_A3": 16.4, "from_the_nearest_Ni_site_A": 1.66, "Bader_charge_e": -0.57}, "antisites": ["Cl on Si, 2.3 Å from the empty site", "Si on Ni, 4.2 Å from the empty site"], "element_of_the_empty_site": "Ni", "emptiest_Ni_site_before_it_was_emptied": {"neighbours_A": {"Si": [2.26, 2.31, 2.31, 2.36, 2.39, 2.39], "Ni": [2.64, 2.64, 2.69, 2.69]}, "next_atom_beyond_those_A": 3.34, "Voronoi_volume_A3": 11.5}, "nearest_atom_to_that_site_now_A": 0.23, "Cl_to_that_A": 2.73, "host_atoms_well_off_their_sites": 1, "over_the_lowest_form_eV": {"r²SCAN": 0.0}}, {"form": "B", "Cl": {"neighbours_A": {"Si": [2.24, 2.24, 2.38]}, "next_atom_beyond_those_A": 3.05, "Voronoi_volume_A3": 17.1, "from_the_nearest_Ni_site_A": 1.22, "Bader_charge_e": -0.98}, "emptiest_Ni_site_before_it_was_emptied": {"neighbours_A": {"Si": [2.26, 2.31, 2.31, 2.36, 2.39, 2.39], "Ni": [2.64, 2.64, 2.69, 2.69]}, "next_atom_beyond_those_A": 3.34, "Voronoi_volume_A3": 11.5}, "nearest_atom_to_that_site_now_A": 1.42, "Cl_to_that_A": 1.42, "over_the_lowest_form_eV": {"r²SCAN": 0.01}}, {"form": "C", "Cl": {"neighbours_A": {"Ni": [2.15], "Si": [2.31, 2.31]}, "next_atom_beyond_those_A": 2.8, "Voronoi_volume_A3": 15.4, "from_the_nearest_Ni_site_A": 0.74, "Bader_charge_e": -0.87}, "emptiest_Ni_site_before_it_was_emptied": {"neighbours_A": {"Si": [2.26, 2.31, 2.31, 2.36, 2.39, 2.39], "Ni": [2.64, 2.64, 2.69, 2.69]}, "next_atom_beyond_those_A": 3.34, "Voronoi_volume_A3": 11.5}, "nearest_atom_to_that_site_now_A": 2.02, "Cl_to_that_A": 3.34, "host_atoms_well_off_their_sites": 1, "over_the_lowest_form_eV": {"r²SCAN": 1.66}}, {"form": "D", "Cl": {"neighbours_A": {"Si": [2.17, 2.28, 2.6, 2.79], "Ni": [2.3]}, "next_atom_beyond_those_A": 3.24, "Voronoi_volume_A3": 16.2, "from_the_nearest_Ni_site_A": 1.59, "Bader_charge_e": -0.91}, "emptiest_Ni_site_before_it_was_emptied": {"neighbours_A": {"Si": [2.26, 2.31, 2.31, 2.36, 2.39, 2.39], "Ni": [2.64, 2.64, 2.69, 2.69]}, "next_atom_beyond_those_A": 3.34, "Voronoi_volume_A3": 11.5}, "nearest_atom_to_that_site_now_A": 1.88, "Cl_to_that_A": 1.89, "host_atoms_well_off_their_sites": 1, "over_the_lowest_form_eV": {"r²SCAN": 1.99}}], "main_hops": [{"hop": 1, "between_forms": ["D", "one that isn't listed"], "atoms_that_move_A": [["Ni", 2.01]], "Ni_at_the_top": {"neighbours_A": {"Cl": [2.14], "Si": [2.19, 2.28, 2.38, 2.42], "Ni": [2.36, 2.56]}, "next_atom_beyond_those_A": 2.91, "Voronoi_volume_A3": 12.0, "Bader_charge_e": -0.22}, "top_over_the_lowest_form_eV": {"r²SCAN": 2.26}}, {"hop": 2, "between_forms": ["C", "D"], "atoms_that_move_A": [["Ni", 2.13], ["Cl", 1.78], ["Si", 0.85]], "Cl_at_the_top": {"neighbours_A": {"Ni": [2.13], "Si": [2.16, 2.37, 2.54]}, "next_atom_beyond_those_A": 2.96, "Voronoi_volume_A3": 15.1, "Bader_charge_e": -0.88}, "top_over_its_two_ends_eV": {"r²SCAN": [0.66, 0.33]}, "top_over_the_lowest_form_eV": {"r²SCAN": 2.32}}], "lowest_route_in_any_direction": {"hops_in_a_repeat": 16, "repeat_A": 3.34, "highest_hop": 2, "migration_barrier_eV": {"r²SCAN": 2.32, "PBEsol": 2.17, "RPBE": 2.01}}}], "at_the_boundary": [{"defect": "Cl in place of Ni, with one Ni vacancy", "searched": {"PET-MAD": {"starts": 159, "forms": 265, "paths": 413}, "r²SCAN": {"forms": 24, "paths": 11, "further_tops_looked_at": 13}}, "forms": [{"form": "A", "Cl": {"height_A": 1.17, "neighbours_A": {"Ni": [2.26, 2.31, 2.31]}, "next_atom_beyond_those_A": 2.93, "Voronoi_volume_A3": 17.5, "from_the_nearest_Ni_site_A": 1.62}, "emptiest_Ni_site_before_it_was_emptied": {"height_A": 1.55, "neighbours_A": {"Si": [2.32, 2.32, 2.33, 2.34, 2.36], "Ni": [2.62, 2.64, 2.69, 2.69]}, "next_atom_beyond_those_A": 3.11, "Voronoi_volume_A3": 12.7}, "nearest_atom_to_that_site_now_A": 1.12, "Cl_to_that_A": 2.92, "host_atoms_well_off_their_sites": 1, "over_the_lowest_form_eV": {"r²SCAN": 0.0}}, {"form": "B", "Cl": {"height_A": 0.86, "neighbours_A": {"Ni": [2.21, 2.47], "Si": [2.42, 2.7, 2.82, 2.84]}, "next_atom_beyond_those_A": 3.01, "Voronoi_volume_A3": 16.1, "from_the_nearest_Ni_site_A": 0.78}, "emptiest_Ni_site_before_it_was_emptied": {"height_A": 2.49, "neighbours_A": {"Si": [2.24, 2.3, 2.31, 2.36, 2.36, 2.4], "Ni": [2.62, 2.64, 2.71, 2.93]}, "next_atom_beyond_those_A": 3.29, "Voronoi_volume_A3": 11.6}, "nearest_atom_to_that_site_now_A": 1.67, "Cl_to_that_A": 4.19, "over_the_lowest_form_eV": {"r²SCAN": 0.98}}, {"form": "C", "Cl": {"height_A": 1.59, "neighbours_A": {"Ni": [2.2, 2.26]}, "next_atom_beyond_those_A": 2.73, "Voronoi_volume_A3": 17.3, "from_the_nearest_Ni_site_A": 1.31}, "emptiest_Ni_site_before_it_was_emptied": {"height_A": 2.76, "neighbours_A": {"Si": [2.27, 2.28, 2.28, 2.32, 2.38, 2.42], "Ni": [2.59, 2.67, 2.71, 2.72]}, "next_atom_beyond_those_A": 3.33, "Voronoi_volume_A3": 11.3}, "nearest_atom_to_that_site_now_A": 1.52, "Cl_to_that_A": 3.04, "host_atoms_well_off_their_sites": 2, "over_the_lowest_form_eV": {"r²SCAN": 1.49}}], "main_hops": [{"hop": 1, "between_forms": ["one that isn't listed", "one that isn't listed"], "atoms_that_move_A": [["Si", 2.73], ["Cl", 1.63]], "Cl_at_the_top": {"height_A": 2.09, "neighbours_A": {"Ni": [2.21, 2.7, 2.72, 2.96], "Si": [2.59, 2.66, 2.77, 2.82, 2.94, 2.95]}, "next_atom_beyond_those_A": 3.27, "Voronoi_volume_A3": 15.8}, "top_over_the_lowest_form_eV": {"r²SCAN": 2.61}}, {"hop": 2, "between_forms": ["one that isn't listed", "one that isn't listed"], "atoms_that_move_A": [["Cl", 3.31], ["Si", 1.83]], "Cl_at_the_top": {"height_A": 1.98, "neighbours_A": {"Si": [2.22], "Ni": [2.26, 2.28]}, "next_atom_beyond_those_A": 2.85, "Voronoi_volume_A3": 16.9}, "top_over_the_lowest_form_eV": {"r²SCAN": 2.62}}, {"hop": 3, "between_forms": ["B", "C"], "atoms_that_move_A": [["Ni", 3.55], ["Si", 2.2], ["Si", 1.66], ["Cl", 1.64]], "Cl_at_the_top": {"height_A": 0.76, "neighbours_A": {"Ni": [2.27, 2.36], "Si": [2.55, 2.76, 2.84]}, "next_atom_beyond_those_A": 3.06, "Voronoi_volume_A3": 16.6}, "top_over_its_two_ends_eV": {"r²SCAN": [1.73, 1.22]}, "top_over_the_lowest_form_eV": {"r²SCAN": 2.71}}], "lowest_route_along_[1-10]": {"hops_in_a_repeat": 21, "repeat_A": {"[1-10]": 1.83, "normal to [1-10]": 6.23}, "highest_hop": 3, "migration_barrier_eV": {"r²SCAN": 2.71, "PBEsol": 2.35, "RPBE": 2.33}}, "lowest_route_along_the_normal_to_[1-10]": {"hops_in_a_repeat": 21, "repeat_A": {"[1-10]": 1.83, "normal to [1-10]": 6.23}, "highest_hop": 3, "migration_barrier_eV": {"r²SCAN": 2.71, "PBEsol": 2.35, "RPBE": 2.33}}}], "result": {"in the perfect crystal": {"migration_barrier_eV": {"r²SCAN": 2.32, "PBEsol": 2.17, "RPBE": 2.01}}, "along [1-10]": {"migration_barrier_eV": {"r²SCAN": 2.71, "PBEsol": 2.35, "RPBE": 2.33}}, "along the normal to [1-10]": {"migration_barrier_eV": {"r²SCAN": 2.71, "PBEsol": 2.35, "RPBE": 2.33}}, "segregation_energy_eV_negative_if_bound": {"r²SCAN": -1.74, "PBEsol": -1.59, "RPBE": -1.51}, "easiest_top_over_the_lowest_state_in_the_perfect_crystal_eV": {"r²SCAN": 0.97, "PBEsol": 0.77, "RPBE": 0.83}, "easiest_direction_less_the_perfect_crystal_eV": {"r²SCAN": 0.39, "PBEsol": 0.19, "RPBE": 0.32}, "agreement": "The methods agree on the sign. In r²SCAN, PBEsol and RPBE the migration barrier is higher along the boundary. They span 0.20 eV, or 51% of the largest.", "with_the_segregation_energy_counted": {"about": "That difference plus the segregation energy is the change in the activation energy of the flux that this defect carries, while it's dilute and in equilibrium with the perfect crystal. A strongly bound one soon fills its sites, and then gains less. Another defect may carry more.", "easiest_direction_less_the_perfect_crystal_eV": {"r²SCAN": -1.35, "PBEsol": -1.4, "RPBE": -1.19}, "agreement": "The methods agree on the sign. In r²SCAN, PBEsol and RPBE that flux has a lower activation energy along the boundary. They span 0.21 eV, or 15% of the largest."}, "log10_rates": {"about": "The common logarithm of (kT/h) exp(−E/kT), per second, with that migration barrier as E. The prefactor is assumed, and entropies and correlation are left out, so it may be off by a few powers of ten. It's for a defect that is already there.", "at_100_C": {"easiest direction": {"r²SCAN": -23.7, "PBEsol": -18.8, "RPBE": -18.6, "spread": 5.1}, "perfect crystal": {"r²SCAN": -18.4, "PBEsol": -16.4, "RPBE": -14.3, "spread": 4.1}}, "at_400_C": {"easiest direction": {"r²SCAN": -7.1, "PBEsol": -4.4, "RPBE": -4.3, "spread": 2.8}, "perfect crystal": {"r²SCAN": -4.2, "PBEsol": -3.1, "RPBE": -1.9, "spread": 2.3}}}}, "structures": {"of": "Cl in place of Ni, with one Ni vacancy, at the boundary, relaxed in r²SCAN", "cell_A": [[10.3848, 6.2326, 0.0], [-7.9396, 6.2326, 0.0], [0.0, 0.0, 25.4229]], "boundary_at_z_A": 12.71, "symbols": "Si Si Si Si Si Si Si Si Si Si Si Si Si Si Si Si Si Si Si Si Si Si Si Si Ni Ni Ni Ni Ni Ni Ni Ni Ni Ni Ni Ni Ni Ni Ni Ni Ni Ni Si Si Si Si Si Si Si Si Si Si Si Si Si Si Si Si Si Si Si Si Si Si Si Si Si Si Si Si Si Si Si Si Si Si Si Si Si Si Si Si Si Si Si Si Si Si Si Si Si Si Si Si Si Si Si Si Si Si Si Si Si Si Si Si Si Si Si Si Si Si Si Si Si Si Si Si Si Si Si Si Si Si Si Si Si Si Si Si Si Si Si Si Si Si Si Si Ni Ni Ni Ni Ni Ni Ni Ni Ni Ni Ni Ni Ni Ni Ni Ni Ni Ni Ni Ni Ni Ni Ni Ni Ni Ni Ni Ni Ni Ni Ni Ni Ni Ni Ni Ni Ni Ni Ni Ni Ni Ni Ni Ni Ni Ni Ni Ni Ni Ni Ni Ni Ni Ni Ni Ni Ni Ni Ni Ni Ni Ni Ni Ni Ni Ni Ni Ni Ni Ni Ni Ni Ni Ni Ni Ni Ni Ni Ni Ni Ni Ni Ni Ni Ni Ni Ni Ni Ni Ni Ni Ni Ni Ni Ni Ni Ni Ni Ni Ni Cl", "lowest_form_A": [[3.91, 1.01, 1.13], [-0.04, 3.24, 1.3], [3.63, 4.26, 1.33], [1.5, 0.35, 1.65], [1.5, 0.35, 23.77], [3.63, 4.26, 24.09], [-0.04, 3.24, 24.12], [3.91, 1.01, 24.29], [2.08, 7.24, 1.13], [-1.87, 9.48, 1.3], [1.79, 10.5, 1.33], [-0.33, 6.58, 1.65], [-0.33, 6.58, 23.77], [1.79, 10.5, 24.09], [-1.87, 9.48, 24.12], [2.08, 7.24, 24.29], [8.19, 7.24, 1.13], [4.24, 9.48, 1.3], [7.9, 10.5, 1.33], [5.78, 6.58, 1.65], [5.78, 6.58, 23.77], [7.9, 10.5, 24.09], [4.24, 9.48, 24.12], [8.19, 7.24, 24.29], [-0.79, 5.01, 0.0], [0.1, 1.31, 0.0], [2.18, 2.55, 1.3], [1.4, 5.04, 1.55], [1.4, 5.04, 23.87], [2.18, 2.55, 24.12], [-2.62, 11.25, 0.0], [-1.73, 7.55, 0.0], [0.35, 8.78, 1.3], [-0.43, 11.27, 1.55], [-0.43, 11.27, 23.87], [0.35, 8.78, 24.12], [3.48, 11.25, 0.0], [4.38, 7.55, 0.0], [6.46, 8.78, 1.3], [5.68, 11.27, 1.55], [5.68, 11.27, 23.87], [6.46, 8.78, 24.12], [2.13, 2.18, 3.49], [1.82, 5.49, 3.8], [4.28, 4.5, 3.88], [-0.31, 1.54, 4.24], [0.3, 3.45, 5.94], [1.82, 0.51, 6.29], [2.45, 5.73, 6.39], [3.97, 2.8, 6.72], [4.59, 4.7, 8.44], [-0.0, 1.75, 8.79], [2.46, 0.75, 8.84], [2.14, 4.03, 9.18], [2.8, 5.86, 11.05], [0.53, 1.91, 11.28], [4.38, 3.09, 11.35], [0.45, 5.22, 11.56], [0.4, 5.24, 13.83], [4.36, 3.06, 14.11], [0.66, 1.9, 14.08], [2.8, 5.86, 14.38], [2.16, 4.01, 16.21], [2.48, 0.73, 16.63], [0.02, 1.73, 16.6], [4.61, 4.67, 16.98], [3.99, 2.79, 18.71], [2.47, 5.72, 19.03], [1.84, 0.49, 19.14], [0.32, 3.43, 19.47], [-0.3, 1.53, 21.18], [4.29, 4.5, 21.55], [1.83, 5.47, 21.62], [2.14, 2.17, 21.93], [0.31, 8.41, 3.5], [-0.01, 11.72, 3.8], [2.45, 10.73, 3.87], [-2.13, 7.78, 4.22], [-1.53, 9.68, 5.94], [-0.01, 6.74, 6.32], [0.62, 11.97, 6.38], [2.13, 9.03, 6.74], [2.73, 10.9, 8.4], [-1.86, 7.93, 8.8], [0.65, 6.99, 8.88], [0.33, 10.29, 9.2], [0.97, 12.11, 11.05], [-1.16, 8.21, 11.4], [2.5, 9.23, 11.42], [-1.47, 11.44, 11.58], [-1.44, 11.43, 13.85], [2.51, 9.2, 14.04], [-1.15, 8.14, 14.06], [0.98, 12.09, 14.4], [0.35, 10.27, 16.24], [0.68, 6.98, 16.57], [-1.78, 7.94, 16.64], [2.78, 10.91, 16.99], [2.17, 9.02, 18.7], [0.64, 11.96, 19.05], [0.01, 6.72, 19.12], [-1.51, 9.66, 19.49], [-2.12, 7.77, 21.19], [2.46, 10.73, 21.55], [-0.0, 11.71, 21.62], [0.32, 8.4, 21.92], [6.41, 8.41, 3.5], [6.09, 11.71, 3.8], [8.56, 10.74, 3.89], [3.97, 7.77, 4.24], [4.58, 9.66, 5.94], [6.1, 6.74, 6.3], [6.73, 11.98, 6.35], [8.25, 9.04, 6.75], [8.82, 10.94, 8.47], [4.28, 7.98, 8.82], [6.73, 6.99, 8.89], [6.4, 10.29, 9.16], [5.16, 13.96, 12.22], [4.95, 8.25, 11.37], [8.58, 9.14, 11.47], [4.48, 11.53, 11.58], [4.7, 11.44, 13.86], [8.56, 9.25, 13.96], [4.95, 8.18, 14.05], [7.18, 12.06, 14.48], [6.44, 10.26, 16.27], [6.76, 6.96, 16.54], [4.3, 7.94, 16.61], [8.89, 10.89, 16.97], [8.26, 9.02, 18.68], [6.75, 11.96, 19.07], [6.12, 6.71, 19.12], [4.6, 9.65, 19.49], [3.98, 7.76, 21.19], [8.57, 10.73, 21.54], [6.1, 11.7, 21.63], [6.42, 8.4, 21.93], [5.39, 0.02, 2.48], [4.41, 2.53, 2.75], [0.42, 3.7, 3.66], [1.42, 0.01, 3.99], [3.55, 1.25, 4.96], [2.56, 3.75, 5.22], [-1.41, 4.97, 6.18], [5.68, 1.29, 6.49], [1.72, 2.5, 7.43], [0.72, 4.99, 7.72], [2.87, 6.22, 8.71], [3.86, 2.52, 9.0], [-0.16, 3.7, 10.0], [2.13, 3.6, 11.37], [5.0, 1.32, 12.78], [4.2, 4.93, 12.73], [2.13, 3.64, 14.0], [2.98, 1.16, 14.41], [-1.04, 6.2, 15.28], [-0.14, 3.69, 15.39], [3.9, 2.51, 16.44], [2.89, 6.19, 16.72], [0.76, 4.96, 17.7], [1.73, 2.48, 17.98], [5.7, 1.26, 18.91], [-1.38, 4.95, 19.26], [2.58, 3.73, 20.2], [3.57, 1.24, 20.46], [1.43, 0.0, 21.44], [0.43, 3.69, 21.76], [4.42, 2.52, 22.67], [5.39, 0.01, 22.94], [3.55, 6.25, 2.48], [2.58, 8.76, 2.75], [-1.4, 9.94, 3.65], [-0.42, 6.25, 4.0], [1.71, 7.48, 4.99], [0.73, 9.98, 5.23], [-3.24, 11.21, 6.16], [3.84, 7.5, 6.53], [-0.14, 8.73, 7.47], [-1.09, 11.22, 7.71], [1.0, 12.45, 8.68], [2.04, 8.77, 9.04], [-1.93, 9.94, 9.9], [-2.94, 12.47, 10.23], [1.06, 7.43, 11.17], [0.28, 9.92, 11.41], [3.27, 7.45, 12.71], [2.36, 11.12, 12.75], [0.28, 9.88, 14.03], [1.08, 7.41, 14.3], [-2.92, 12.42, 15.21], [-1.9, 9.91, 15.51], [2.06, 8.75, 16.41], [1.05, 12.44, 16.74], [-1.07, 11.2, 17.73], [-0.08, 8.72, 18.0], [3.86, 7.48, 18.9], [-3.22, 11.19, 19.27], [0.75, 9.97, 20.2], [1.73, 7.47, 20.44], [-0.4, 6.24, 21.43], [-1.39, 9.93, 21.77], [2.58, 8.76, 22.67], [3.56, 6.24, 22.95], [9.66, 6.25, 2.48], [8.68, 8.76, 2.76], [4.7, 9.93, 3.66], [5.69, 6.24, 3.99], [7.82, 7.49, 4.99], [6.84, 9.97, 5.23], [2.87, 11.2, 6.14], [9.95, 7.51, 6.52], [5.98, 8.72, 7.45], [4.99, 11.21, 7.66], [7.09, 12.45, 8.56], [8.12, 8.77, 9.04], [4.16, 9.98, 9.94], [3.13, 12.43, 10.07], [7.14, 7.41, 11.14], [6.33, 10.0, 11.42], [9.36, 7.4, 12.74], [9.36, 12.46, 10.14], [6.39, 9.9, 14.08], [7.17, 7.4, 14.29], [3.23, 12.41, 15.26], [4.17, 9.92, 15.49], [8.16, 8.74, 16.4], [7.17, 12.44, 16.78], [5.03, 11.19, 17.75], [6.0, 8.7, 17.98], [9.97, 7.49, 18.9], [2.89, 11.19, 19.28], [6.86, 9.96, 20.19], [7.84, 7.47, 20.44], [5.7, 6.24, 21.43], [4.71, 9.92, 21.77], [8.69, 8.76, 22.67], [9.67, 6.25, 22.94], [-2.76, 5.68, 11.54]], "top_of_the_easiest_route_A": [[3.91, 1.01, 1.13], [-0.04, 3.24, 1.3], [3.63, 4.26, 1.33], [1.5, 0.35, 1.65], [1.5, 0.35, 23.77], [3.63, 4.26, 24.09], [-0.04, 3.24, 24.12], [3.91, 1.01, 24.29], [2.08, 7.24, 1.13], [-1.87, 9.48, 1.3], [1.79, 10.5, 1.33], [-0.33, 6.58, 1.65], [-0.33, 6.58, 23.77], [1.79, 10.5, 24.09], [-1.87, 9.48, 24.12], [2.08, 7.24, 24.29], [8.19, 7.24, 1.13], [4.24, 9.48, 1.3], [7.9, 10.5, 1.33], [5.78, 6.58, 1.65], [5.78, 6.58, 23.77], [7.9, 10.5, 24.09], [4.24, 9.48, 24.12], [8.19, 7.24, 24.29], [-0.79, 5.01, 0.0], [0.1, 1.31, 0.0], [2.18, 2.55, 1.3], [1.4, 5.04, 1.55], [1.4, 5.04, 23.87], [2.18, 2.55, 24.12], [-2.62, 11.25, 0.0], [-1.73, 7.55, 0.0], [0.35, 8.78, 1.3], [-0.43, 11.27, 1.55], [-0.43, 11.27, 23.87], [0.35, 8.78, 24.12], [3.48, 11.25, 0.0], [4.38, 7.55, 0.0], [6.46, 8.78, 1.3], [5.68, 11.27, 1.55], [5.68, 11.27, 23.87], [6.46, 8.78, 24.12], [2.15, 2.19, 3.5], [1.84, 5.48, 3.81], [4.31, 4.51, 3.88], [-0.28, 1.55, 4.24], [0.35, 3.45, 5.97], [1.88, 0.52, 6.33], [2.47, 5.73, 6.42], [4.03, 2.81, 6.72], [4.72, 4.7, 8.51], [0.04, 1.71, 8.8], [2.5, 0.76, 8.89], [2.15, 4.03, 9.33], [2.74, 5.88, 11.06], [0.53, 1.98, 11.34], [4.63, 3.55, 10.97], [0.02, 5.43, 11.39], [0.35, 5.13, 13.72], [4.32, 3.01, 14.04], [0.63, 1.95, 14.0], [2.73, 5.87, 14.36], [2.11, 4.03, 16.23], [2.43, 0.7, 16.52], [-0.02, 1.69, 16.59], [4.53, 4.68, 17.01], [3.95, 2.76, 18.69], [2.43, 5.7, 19.04], [1.81, 0.48, 19.12], [0.3, 3.41, 19.46], [-0.32, 1.52, 21.18], [4.27, 4.49, 21.55], [1.81, 5.47, 21.62], [2.12, 2.16, 21.93], [0.33, 8.4, 3.49], [0.01, 11.74, 3.79], [2.48, 10.76, 3.85], [-2.11, 7.79, 4.18], [-1.51, 9.71, 5.87], [0.04, 6.7, 6.28], [0.67, 11.99, 6.34], [2.2, 9.06, 6.69], [2.78, 10.93, 8.39], [-1.87, 8.34, 8.49], [0.58, 7.04, 8.81], [0.35, 10.26, 9.1], [0.93, 12.06, 10.99], [-0.43, 8.06, 12.34], [2.52, 9.24, 11.33], [-1.46, 11.36, 11.55], [-1.54, 11.41, 13.83], [2.45, 9.18, 14.03], [-1.32, 8.15, 14.43], [0.9, 12.02, 14.36], [0.3, 10.24, 16.2], [0.61, 6.96, 16.55], [-1.9, 7.93, 16.75], [2.73, 10.9, 16.96], [2.13, 9.0, 18.68], [0.61, 11.94, 19.03], [-0.02, 6.7, 19.12], [-1.54, 9.64, 19.49], [-2.14, 7.76, 21.21], [2.44, 10.72, 21.53], [-0.02, 11.7, 21.62], [0.3, 8.4, 21.93], [6.43, 8.43, 3.5], [6.11, 11.72, 3.81], [8.56, 10.73, 3.88], [3.99, 7.78, 4.25], [4.62, 9.67, 5.96], [6.13, 6.77, 6.3], [6.77, 11.99, 6.4], [8.28, 9.05, 6.77], [8.92, 10.98, 8.47], [4.31, 7.93, 8.84], [6.75, 6.93, 8.92], [6.51, 10.39, 9.22], [7.7, 12.04, 10.98], [4.95, 8.24, 11.39], [8.56, 9.18, 11.43], [4.43, 11.29, 11.61], [4.63, 11.35, 13.89], [8.56, 9.08, 14.05], [4.89, 8.14, 14.06], [7.06, 12.02, 14.49], [6.39, 10.23, 16.26], [6.7, 6.93, 16.55], [4.25, 7.92, 16.62], [8.84, 10.84, 16.99], [8.23, 8.99, 18.69], [6.7, 11.92, 19.08], [6.09, 6.69, 19.12], [4.57, 9.64, 19.48], [3.96, 7.75, 21.19], [8.55, 10.72, 21.55], [6.09, 11.69, 21.63], [6.41, 8.38, 21.93], [5.39, 0.01, 2.47], [4.41, 2.54, 2.75], [0.43, 3.71, 3.68], [1.44, 0.03, 4.0], [3.58, 1.26, 4.97], [2.6, 3.75, 5.24], [-1.37, 4.96, 6.14], [5.74, 1.26, 6.42], [1.76, 2.52, 7.48], [0.74, 5.0, 7.77], [2.88, 6.2, 8.72], [3.91, 2.6, 9.0], [-0.13, 3.67, 9.93], [1.8, 3.88, 11.57], [5.22, 1.12, 12.88], [4.13, 4.88, 12.73], [2.09, 3.65, 14.05], [2.87, 1.13, 14.29], [-1.09, 6.1, 15.28], [-0.16, 3.66, 15.45], [3.81, 2.5, 16.41], [2.83, 6.19, 16.72], [0.7, 4.96, 17.71], [1.69, 2.46, 17.95], [5.66, 1.22, 18.95], [-1.42, 4.93, 19.27], [2.55, 3.72, 20.2], [3.53, 1.22, 20.45], [1.41, -0.0, 21.43], [0.42, 3.68, 21.75], [4.4, 2.52, 22.68], [5.38, 0.01, 22.95], [3.56, 6.26, 2.49], [2.59, 8.76, 2.76], [-1.37, 9.94, 3.61], [-0.4, 6.24, 3.99], [1.75, 7.48, 4.97], [0.77, 10.0, 5.18], [-3.22, 11.23, 6.18], [3.87, 7.5, 6.54], [-0.04, 8.75, 7.32], [-1.05, 11.21, 7.64], [1.04, 12.45, 8.65], [2.09, 8.77, 8.95], [-1.88, 7.98, 10.64], [-2.98, 12.41, 10.28], [1.11, 7.43, 10.92], [0.24, 9.9, 11.27], [3.22, 7.46, 12.69], [2.32, 11.1, 12.71], [0.18, 9.83, 13.95], [0.96, 7.38, 14.23], [-2.98, 12.4, 15.22], [-1.99, 9.94, 15.57], [2.0, 8.72, 16.4], [1.0, 12.41, 16.7], [-1.11, 11.17, 17.73], [-0.13, 8.69, 17.99], [3.83, 7.47, 18.9], [-3.25, 11.16, 19.28], [0.72, 9.95, 20.18], [1.71, 7.46, 20.44], [-0.42, 6.23, 21.43], [-1.41, 9.92, 21.77], [2.58, 8.75, 22.67], [3.55, 6.24, 22.94], [9.68, 6.26, 2.46], [8.7, 8.76, 2.75], [4.72, 9.94, 3.68], [5.71, 6.26, 3.99], [7.85, 7.51, 4.98], [6.86, 9.99, 5.26], [2.92, 11.22, 6.12], [9.99, 7.51, 6.52], [6.02, 8.72, 7.51], [5.07, 11.22, 7.7], [7.27, 12.56, 8.77], [8.14, 8.77, 9.04], [4.23, 9.95, 9.86], [3.15, 12.43, 10.16], [7.12, 7.38, 11.16], [6.39, 10.02, 11.41], [9.3, 7.35, 12.7], [8.45, 11.05, 12.88], [6.36, 9.83, 14.06], [7.11, 7.34, 14.31], [3.14, 12.41, 15.17], [4.12, 9.88, 15.5], [8.11, 8.7, 16.41], [7.11, 12.39, 16.8], [4.98, 11.19, 17.72], [5.96, 8.68, 17.98], [9.94, 7.47, 18.88], [2.86, 11.17, 19.25], [6.83, 9.94, 20.21], [7.82, 7.45, 20.44], [5.69, 6.22, 21.43], [4.7, 9.91, 21.77], [8.68, 8.75, 22.67], [9.66, 6.24, 22.94], [3.15, 1.06, 11.95]]}, "notes_on_the_results": {"doubts": ["For Cl in place of Ni, with one Ni vacancy, at the boundary: its route along [1-10] passes a form with an atom on another element's site, and such routes weren't sought systematically.", "For Cl in place of Ni, with one Ni vacancy, at the boundary: its route along the normal to [1-10] passes a form with an atom on another element's site, and such routes weren't sought systematically.", "For Cl in place of Ni, with one Ni vacancy, at the boundary: its highest hop along [1-10] moves 4 atoms at once, by 9.1 Å in all, in a cell only 10.1 Å wide, so its barrier may depend on that width.", "For Cl in place of Ni, with one Ni vacancy, at the boundary: its highest hop along the normal to [1-10] moves 4 atoms at once, by 9.1 Å in all, in a cell only 10.1 Å wide, so its barrier may depend on that width.", "For Cl in place of Ni, with one Ni vacancy, in the perfect crystal: its lowest form has an atom on another element's site, and might come apart. Such forms weren't sought systematically, so other cells may have one that was missed. The relaxed hops of its routes don't pass that form, so its barriers assume equilibrium between the forms, and leaving it may take more."]}, "run_times": ["search for forms and paths on the learned potential PET-MAD (239 atoms): 6,754 s on 16 vCPUs (Intel Xeon).", "r²SCAN relaxations of forms, paths and saddles in the DFT code, 15 runs (239 atoms): 22 to 245 s each on one H100.", "force constants on the learned potential PET-MAD, from which DFT's optimiser starts, 10 runs (239 atoms): 130 to 519 s each on 8 vCPUs (AMD EPYC, Intel Xeon).", "search for forms and paths on the learned potential PET-MAD, 14 runs (95 to 239 atoms): 3 to 2,264 s each on 8 vCPUs (AMD EPYC, Intel Xeon).", "r²SCAN single point, with a search for lower electronic states, in the DFT code, 6 runs (239 atoms): 61 to 72 s each on one H100.", "PBEsol stresses of the perfect crystal, for its lattice, in the DFT code (8 atoms): 54 s on 16 vCPUs (AMD EPYC).", "PBEsol single point, with a search for lower electronic states, in the DFT code, 2 runs (239 atoms): 40 to 47 s each on one H100.", "RPBE stresses of the perfect crystal, for its lattice, in the DFT code (8 atoms): 49 s on 16 vCPUs (AMD EPYC).", "RPBE single point, with a search for lower electronic states, in the DFT code, 2 runs (239 atoms): 32 to 33 s each on one H100.", "r²SCAN single point, with a search for lower electronic states, in the DFT code (240 atoms): 58 s on one H200.", "PBEsol single point, with a search for lower electronic states, in the DFT code (240 atoms): 1,038 s on 16 vCPUs (Intel Xeon).", "RPBE single point, with a search for lower electronic states, in the DFT code (240 atoms): 903 s on 16 vCPUs (Intel Xeon).", "r²SCAN relaxations of forms, paths and saddles in the DFT code, 11 runs (95 atoms): 165 to 1,356 s each on 8 vCPUs (AMD EPYC, Intel Xeon).", "r²SCAN single point, with a search for lower electronic states, in the DFT code, 7 runs (95 to 96 atoms): 413 to 1,262 s each on 8 vCPUs (AMD EPYC, Intel Xeon).", "PBEsol single point, with a search for lower electronic states, in the DFT code, 4 runs (95 to 96 atoms): 218 to 574 s each on 8 vCPUs (AMD EPYC, Intel Xeon).", "RPBE single point, with a search for lower electronic states, in the DFT code, 4 runs (95 to 96 atoms): 236 to 601 s each on 8 vCPUs (Intel Xeon)."]}